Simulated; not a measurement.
{"series": "The residual resistivity of NiSi (MnP type) with Zr on sites of Si", "what_changes": "their number", "about": "These values are gathered from the members' own records, and the series may have further members that aren't given here. A pair of members is compared in the methods that have both. The methods disagree on it if two put it in opposite orders, each by more than any stated margin, and it's otherwise too close to tell if one is within that margin. Signs are counted likewise. A percentage is null where the mean size is within the margin. Agreement between methods doesn't show that they're right.", "quantities": [{"quantity": "the residual resistivity, in µΩ·cm", "methods_and_checks": ["The Kubo–Greenwood formula on plane-wave DFT in VASP, with our own extrapolation from an added scattering rate η to none, in three random supercells of about 200 sites, with their atoms at rest after relaxations by a learned potential and then PBEsol. The cells' scatter leaves a value unsure by several per cent or more, in all the methods alike, so close members' order is unsure. We didn't calculate whether a crystal would hold so much disorder. We compared about 680 of our results with about 3 defects for each 100 sites, in PBEsol, with the dilute limit by another method and program, which they needn't match exactly. In hosts with ample carriers, about 530 defects with no spin gave a median of 0.99 times that limit, with four fifths between 0.78 and 1.22 times, and all between 0.3 and 2.5. Another 70 weak scatterers, whose limit is under 5 µΩ·cm, gave 0.8 to 2.3 times, and 34 that were run with spin 0.2 to 1.9. In semimetals and other hosts with few carriers, 46 gave 0.1 to 3.3 times. That leaves out the cases that we call unresolved and ten whose guests lay in another place, and no larger amount was compared. The functionals share these errors, so their spread is no bound on them. This method narrowly passed its lab check on crystals. r²SCAN (or PBEsol, for three with moments) was off by a factor of 1.32 on average, where our limit for passing is 1.35, against the measured residual resistivities of 21 crystals with 2 to 26% of vacancies or solutes. It gave 0.6 to 1.3 times the measured value, but 3.5 times for one nitride whose perfect crystal is unstable. It put in the right order all ten pairs that differ only in amount, and whose measured values differ by over 20%. None had interstitials or exchanged atoms, and none was of NiAl, TiN, Ru, Mo, Rh or Ir."], "members": [{"member": "3.1 for each 100 of all its sites, which is 6% of its Si sites", "note": "In the relaxation up to 5 of a cell's atoms on sites moved by over 0.6 Å, so many of its defects may have changed their form, and the name says only how they began.", "r²SCAN": 78.1, "PBEsol": 76.9, "LDA": 76.9}, {"member": "6.2 for each 100 of all its sites, which is 12% of its Si sites", "note": "In the relaxation up to 8 of a cell's atoms on sites moved by over 0.6 Å, so many of its defects may have changed their form, and the name says only how they began. A cell changed its shape by 4%, which a film's surroundings might not allow.", "r²SCAN": 171.0, "PBEsol": 163.0, "LDA": 161.0}, {"member": "12.0 for each 100 of all its sites, which is 24% of its Si sites", "note": "In the relaxation up to 64% of a cell's atoms on sites moved by over 0.6 Å, so the lattice has partly rebuilt itself, and the name says only how it began. A cell changed its shape by 9%, which a film's surroundings might not allow. A relaxation stopped early, with forces of up to 0.10 eV/Å and pressures of up to 0.5 GPa.", "r²SCAN": 213.0, "PBEsol": 203.0, "LDA": 201.0}], "agreement": {"margin": 2.0, "all methods": {"on_each_member's_sign": {"agree": 3, "disagree": 0}, "on_each_pair's_order": {"agree": 3, "disagree": 0}}, "PBEsol against r²SCAN": {"on_each_member's_sign": {"agree": 3, "disagree": 0}, "on_each_pair's_order": {"agree": 3, "disagree": 0}, "mean_difference": -6.4, "mean_absolute_difference_as_percent_of_the_mean_size": 4.2, "mean_absolute_difference_in_changes_between_members_as_percent_of_their_mean_size": 6.5}, "LDA against r²SCAN": {"on_each_member's_sign": {"agree": 3, "disagree": 0}, "on_each_pair's_order": {"agree": 3, "disagree": 0}, "mean_difference": -7.73, "mean_absolute_difference_as_percent_of_the_mean_size": 5.0, "mean_absolute_difference_in_changes_between_members_as_percent_of_their_mean_size": 8.0}}}]}